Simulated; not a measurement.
{"formula": "LiMn2SbO6", "space_group": "R3", "property": "relaxed structure and formation energy", "method": {"name": "r²SCAN+U (U = 1.7 eV on Mn)", "program": "dft", "known_error": "On oxides and halides with a U in our tests, it missed measured formation enthalpies by 0.03 eV per atom and volumes by 1% on average. Its competing phases and elements may have used any of our builds. Put on one zero, their energies agreed within 0.13 meV per atom in nine of ten, but about one magnetic run in fifty ended in another state."}, "notes": ["A learned potential took the relaxation's first steps, and DFT finished it. No distortion of lower symmetry was looked for, except any that an order of spins or orbitals brings, so the crystal may be unstable against one.", "The values with spin–orbit coupling rest on a further run, with no atom moved and the spins started along c. All the others leave it out.", "The hull is built from a list of measured and predicted phases of these elements, in the same method. Most of those were relaxed by a learned potential and then loosely by DFT, which in a few left the potential's cell as it was.", "The energies of the metals with a U, and of O₂, F₂ and Cl₂, each have a shift that is fitted to measured formation enthalpies.", "A label such as Mn1 counts that element's sites, in the structure's order.", "The formation energy is relative to bcc Li, Mn's fitted energy, rhombohedral Sb and O₂'s fitted energy.", "Our list of phases has no other structure of this formula, so none was compared.", "In our tests on oxides, the gap in r²SCAN with a U missed measured ones by 0.5 eV on average, and was about as often too wide as too narrow.", "r²SCAN+U can choose the wrong magnetic order, or give one to a crystal that really has none."], "structure": {"cell": {"a": 5.101, "c": 14.406}, "sites": [["Li", "3a", 0, 0, 0], ["Mn", "3a", 0, 0, 0.2118], ["Mn", "3a", 0, 0, 0.728], ["Sb", "3a", 0, 0, 0.5271], ["O", "9b", 0.0165, 0.3101, 0.1282], ["O", "9b", 0.0442, 0.7033, 0.2805]], "relaxed_in": "r²SCAN+U (U = 1.7 eV on Mn)", "before_relaxation": {"source": "a calculated one from the Alexandria database", "space_group": "R3", "cell": {"a": 5.178, "c": 14.585}, "sites": [["Li", "3a", 0, 0, 0], ["Mn", "3a", 0, 0, 0.2124], ["Mn", "3a", 0, 0, 0.7273], ["Sb", "3a", 0, 0, 0.5271], ["O", "9b", 0.0156, 0.3107, 0.1282], ["O", "9b", 0.047, 0.7027, 0.2816]]}}, "values": {"formation_energy_eV_per_atom": -1.941, "energy_above_hull_meV_per_atom": 42, "band_gap_eV": 1.04, "gap_is_direct": false, "least_direct_gap_eV": 1.14, "density_g_per_cm3": 5.13, "volume_Å3_per_atom": 10.82, "magnetic_order": "ferromagnetic", "kind_of_order_is_decided_in_this_method": true, "net_moment_μB_per_formula_unit": 8.0, "formation_energy_with_spin_orbit_eV_per_atom": -1.937, "band_gap_with_spin_orbit_eV": 1.04, "dimensions_of_bonding": 3, "is_polar": true, "nearest_neighbours_Å": {"Mn–O": 1.91, "Sb–O": 1.97, "Li–O": 2.05}, "neighbours": {"Li": "6 O (3 at 2.05 and 3 at 2.41 Å) [LiO₆ octahedron, uneven bonds, angles 67 to 107°]", "Mn1": "6 O (3 at 1.91 and 3 at 1.96 Å) [MnO₆ octahedron, angles 84 to 96°]", "Mn2": "6 O (3 at 2.08 and 3 at 2.28 Å) [MnO₆ octahedron, angles 74 to 100°]", "Sb": "6 O (3 at 1.97 and 3 at 2.01 Å) [SbO₆ octahedron, angles 81 to 99°]", "O1": "2 Mn at 1.96 and 2.08 Å, 1 Sb at 1.97 Å and 1 Li at 2.41 Å", "O2": "2 Mn at 1.91 and 2.28 Å, 1 Sb at 2.01 Å and 1 Li at 2.05 Å"}, "shortest_distances_of_other_pairs_Å": {"Mn–Sb": 2.89, "Li–Mn": 3.05, "Li–Sb": 3.57, "Mn–Mn": 3.66}, "lowest_mixture_of_other_formulas": [{"formula": "Li2Mn3SbO8", "space_group": "P31c", "share_of_atoms": 0.7, "formation_energy_eV_per_atom": -2.049, "structure_is_from": "the Materials Project"}, {"formula": "MnSbO4", "space_group": "Cmmm", "share_of_atoms": 0.3, "formation_energy_eV_per_atom": -1.83, "structure_is_by_analogy": true}], "energy_above_that_mixture_meV_per_atom": 42}, "notes_on_the_results": {"notes": ["Through its 6 O, Li shares a face with 1 Mn, edges with 3 Mn, and corners with 3 Mn and 6 Sb. Through its 6 O, Mn1 shares a face with 1 Li, edges with 3 Sb, and corners with 3 Li and 6 Mn (Mn–O–Mn 130 to 141°). Through its 6 O, Mn2 shares a face with 1 Sb, edges with 3 Li, and corners with 6 Mn (Mn–O–Mn 130 to 141°) and 3 Sb. Through its 6 O, Sb shares a face with 1 Mn, edges with 3 Mn, and corners with 6 Li and 3 Mn.", "Occupations of the d shells' natural orbitals, out of 1 for each spin, with U = 1.7 eV on Mn: Mn1, majority 0.99 × 3, 0.55 × 2 and minority 0.28 × 2, 0.10 × 2, 0.09; Mn2, majority 0.99 × 3, 0.96 × 2 and minority 0.09 × 2, 0.03 × 3.", "The band gap is indirect, from the zone-boundary point k = (0.5, 0, 0.5) to a point near k = (0.19, 0.26, 0.86). Both edges of the gap belong to the majority spin. The least direct gap within one spin lies at the zone-boundary point k = (0.5, 0, 0.5). Here k is in the reciprocal axes of the conventional cell."]}, "run_times": {"relaxation_and_ground_state": ["The learned potential PET-OMat, first guess at the structure, which DFT may not use (10 atoms): 8 s on 4 vCPUs (AMD EPYC).", "r²SCAN+U single point, 9 runs (spin-polarised): from 8 s to 40 s (both of those: 20 atoms, 32 k-points, light settings) on 4 vCPUs, summing to 3.5 min.", "r²SCAN+U single point, 5 runs (spin-polarised): from 5 s (10 atoms, 432 k-points) to 20 s (20 atoms, 256 k-points) on 16 vCPUs, summing to 75 s.", "r²SCAN+U relaxation, 4 runs (spin-polarised): from 11 s (10 atoms, 98 k-points, 8 steps) to 22 s (20 atoms, 48 k-points, 6 steps) on 16 vCPUs (Intel Xeon), summing to 60 s.", "r²SCAN+U single point with band energies, 3 runs (10 atoms, 8×8×8 k-mesh, spin-polarised): from 7 s (bands at 61 k-points) to 16 s (bands at 92 k-points) on 16 vCPUs (AMD EPYC), summing to 30 s.", "r²SCAN+U single point with band energies (10 atoms, 4×4×4 k-mesh, bands at 16 k-points, spin-polarised): 12 s on 4 vCPUs (Intel Xeon).", "r²SCAN+U+SOC single point with band energies (10 atoms, 4×4×4 k-mesh, bands at 16 k-points): 27 s on 4 vCPUs (Intel Xeon).", "Together these used 61 vCPU-minutes."]}}